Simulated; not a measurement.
{"material": "amorphous Si₅₆Al₃₆Mg₈ oxide", "nominal_atomic_percent": {"Al": 13.14, "Mg": 2.92, "O": 63.5, "Si": 20.44}, "how_its_cells_were_made": "The learned potential PET-MAD-S 1.6 cooled 6 melts of about 101 atoms (starting temperature 3900 to 4300 K) at 87 to 95 K/ps, with its pressure corrected to DFT's, to 45% of their starting temperature, and then to 300 K in a few ps. VASP, in r²SCAN+rVV10 without spin, then relaxed each glass's atoms and volume at 0 K. Springs kept the hot anions from pairing. So fast a quench leaves more disorder than a real glass has, and the composition may really crystallise or unmix.", "cell": "Number 6 of 6. One cell's values scatter about the glass's.", "atoms_in_the_cell": {"Al": 14, "Mg": 3, "O": 66, "Si": 21}, "structure": {"method": "A learned potential's quench, last relaxed in r²SCAN+rVV10 by our DFT code.", "cubic_cell_side_angstrom": 11.021, "positions_angstrom": {"Al": [[5.78, 5.69, 3.69], [2.64, 3.0, 8.02], [8.18, 7.63, 4.17], [4.6, 3.62, 9.35], [0.08, 8.5, 3.67], [10.9, 0.74, 4.84], [9.7, 2.3, 10.68], [1.61, 3.42, 10.96], [10.79, 5.05, 9.32], [3.5, 8.74, 8.17], [3.04, 4.69, 2.85], [5.99, 3.85, 1.38], [5.0, 2.93, 4.32], [5.53, 1.4, 2.25]], "Mg": [[4.1, 5.0, 6.06], [0.85, 2.25, 2.38], [0.62, 8.05, 7.44]], "O": [[11.02, 4.76, 5.28], [1.25, 3.61, 7.27], [8.69, 3.6, 5.55], [1.36, 10.07, 0.06], [8.6, 8.84, 5.78], [6.88, 6.92, 3.0], [4.81, 5.0, 2.35], [4.01, 4.08, 7.74], [2.92, 3.15, 9.78], [6.18, 4.41, 4.93], [1.51, 0.72, 3.62], [1.4, 1.67, 0.51], [7.28, 4.84, 7.33], [3.92, 6.22, 9.83], [6.51, 0.08, 9.87], [10.13, 9.11, 7.89], [2.04, 3.84, 1.66], [1.29, 0.72, 9.03], [0.15, 5.91, 7.74], [2.3, 7.63, 0.34], [5.47, 8.99, 4.54], [3.58, 3.98, 4.41], [5.68, 6.89, 0.66], [0.55, 7.59, 5.1], [2.13, 6.08, 3.39], [5.15, 2.09, 5.82], [5.36, 4.45, 10.76], [4.48, 8.03, 6.92], [2.23, 9.78, 7.48], [6.54, 6.27, 9.29], [9.41, 4.55, 3.28], [5.67, 2.35, 9.04], [9.74, 7.5, 3.01], [9.88, 3.0, 1.3], [3.97, 1.66, 3.15], [7.58, 4.52, 1.36], [8.15, 7.8, 0.9], [1.24, 8.81, 2.46], [11.01, 3.41, 10.0], [5.84, 9.03, 1.83], [10.49, 10.02, 4.25], [4.78, 9.26, 9.22], [2.94, 8.18, 4.82], [7.99, 6.19, 5.14], [10.73, 2.4, 4.11], [8.03, 9.32, 3.57], [8.39, 7.16, 7.72], [3.04, 1.35, 7.38], [5.85, 2.01, 0.62], [5.29, 10.94, 7.36], [10.23, 0.65, 10.66], [0.66, 0.64, 6.39], [2.2, 5.87, 6.07], [9.86, 5.7, 1.03], [9.03, 0.59, 5.17], [7.35, 9.49, 8.05], [8.05, 2.31, 10.22], [10.71, 8.08, 0.52], [4.83, 6.49, 4.91], [1.35, 5.47, 10.16], [3.76, 10.18, 2.87], [6.1, 2.89, 2.92], [9.06, 5.24, 9.36], [6.19, 0.14, 3.16], [2.17, 7.63, 8.71], [3.57, 0.08, 5.27]], "Si": [[1.67, 0.26, 7.53], [8.86, 10.12, 4.69], [9.62, 7.26, 1.35], [5.42, 6.05, 10.38], [8.66, 8.72, 7.48], [6.69, 7.72, 1.56], [1.18, 8.69, 0.88], [1.97, 6.88, 4.74], [9.13, 4.38, 1.71], [3.08, 0.38, 3.73], [0.86, 5.0, 6.6], [5.35, 9.82, 3.14], [4.39, 0.86, 6.44], [2.38, 6.72, 10.04], [5.99, 10.16, 8.64], [7.58, 4.76, 5.75], [9.96, 3.76, 4.56], [7.88, 5.85, 8.47], [4.46, 8.02, 5.34], [6.6, 1.67, 10.14], [0.79, 0.47, 10.58]]}}, "density": {"method": "The volume that VASP's r²SCAN+rVV10 gave after the learned potential's quench.", "known_error": "It was 4% from the measured density (root mean square) in 45 oxide glasses and dense films.", "g_per_cm3": 2.6}, "thermal_conductivity": {"method": "Calculated by the harmonic theory of Allen and Feldman, in r²SCAN+rVV10 without spin, by our plane-wave PAW DFT code. That relaxed the cell's atoms again at its volume, to 0.003 eV/Å, and found its force constants by perturbation theory, at 500 eV and Γ. They were interpolated to 4×4×4 wavevectors, with the long-ranged forces of the Born charges. A mode's diffusivity sums its couplings to the others by the heat flux, and we gave that sum's delta function a Gaussian's standard deviation of 1.4 meV, which is four spacings of the lower half of the modes. The modes have Bose–Einstein statistics, and the structure is frozen at every temperature. Anharmonicity, the long free paths of sound waves, any electrons' heat and a film's interfaces are left out.", "known_error": "It usually reads low, and it failed its check on films. For about 55 bulk oxide glasses at room temperature, it gave a median 0.8 of the measured value, and 0.65 to 1.1 for eight in ten. About a quarter of those were measured as diffusivities, which we multiplied by our own heat capacities. For 19 oxide and nitride films the median was 0.8 too, but that range was 0.5 to 1.6, and it predicted the changes between one laboratory's films no better than assuming none. In–Zn and In–Ga–Zn oxides read 0.45 to 0.75, and no oxide of Hf or Zr could be checked. Other temperatures are nearly unchecked, and the cold values can be much lower still, as Si₃N₄'s was at 100 K.", "at_300_k_w_per_m_k": 1.05, "along_x_y_and_z_at_300_k_w_per_m_k": [1.08, 1.03, 1.04], "by_temperature_w_per_m_k": {"100 K": 0.485, "150 K": 0.704, "200 K": 0.858, "250 K": 0.969, "300 K": 1.05, "400 K": 1.16, "500 K": 1.23, "600 K": 1.27}}, "dielectric_response": {"method": "Perturbation theory in r²SCAN+rVV10 by our DFT code, on a shifted 2×2×2 mesh, with the ions' part from the harmonic modes at Γ. One soft mode can dominate that part in a cell.", "known_error": "These weren't themselves checked against measurements. In 356 oxide cells both constants were a median 2% above those of a method in VASP, whose static constant erred by about 25% against measured oxides. That one was 1.6 to 1.8 times too high for five of nine films with much La or Zr, and only 0.4 to 0.6 of the four highest measured constants, those of Nb₂O₅, SrTa₂O₆, LaLuO₃ and a bismuth borate.", "electronic_dielectric_constant": 2.42, "static_dielectric_constant": 5.77, "mean_born_charges_e": {"Al": 2.69, "Mg": 2.05, "O": -1.68, "Si": 3.19}}, "run_times": ["r²SCAN+rVV10 relaxation, perturbation theory with a field and Allen–Feldman sums in our DFT code (104 atoms): 459 s on 16 vCPUs (AMD EPYC)."]}